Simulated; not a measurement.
{"formula": "SrMgPH", "space_group": "R-3m", "property": "electric field gradients and quadrupole couplings", "method": {"name": "r²SCAN", "program": "dft", "known_error": "In our tests on 74 crystals, 83 quadrupole couplings of various elements lay typically 10% from the measured ones, and within 25% four times in five, though small ones can be far off."}, "notes": ["The gradients are for atoms at rest. Vzz is the tensor's principal value of largest size. A coupling is the size of eQVzz/h, for the isotope's tabulated quadrupole moment Q (Stone, IAEA, INDC(NDS)-0833, 2021).", "Our tests had no ²H.", "The remaining notes are on the crystal's structure and ground state.", "The gap in r²SCAN is typically 20 to 30% too narrow, by our tests."], "values": {"sites": {"Sr": {"Vzz_1e21_V_per_m2": -1.95, "asymmetry": 0.0, "isotope": "87Sr", "quadrupole_coupling_size_MHz": 14.4, "highest_NQR_line_MHz": 2.4}, "Mg": {"Vzz_1e21_V_per_m2": 0.38, "asymmetry": 0.0, "Vzz_axis": "along c (towards a neighbouring P)", "isotope": "25Mg", "quadrupole_coupling_size_MHz": 1.82, "highest_NQR_line_MHz": 0.547}, "P": {"Vzz_1e21_V_per_m2": 0.36, "asymmetry": 0.0}, "H": {"Vzz_1e21_V_per_m2": 0.017, "asymmetry": 0.0, "isotope": "2H", "quadrupole_coupling_size_MHz": 0.0012, "highest_NQR_line_MHz": 0.0009}}}, "structure": {"cell": {"a": 4.267, "c": 31.846}, "sites": [["Sr", "6c", 0, 0, 0.1138], ["Mg", "6c", 0, 0, 0.3039], ["P", "6c", 0, 0, 0.3868], ["H", "6c", 0, 0, 0.1929]], "relaxed_in": "r²SCAN", "starting_structure": "a calculated one, made by putting other elements into a structure from the Materials Project or the Crystallography Open Database and relaxing it with the learned potential PET-OMat"}, "ground_state": {"method": "r²SCAN", "program": "dft", "energy_above_hull_meV_per_atom": 16, "magnetic_order": "none"}, "run_times": {"this_property": ["r²SCAN single point with electric field gradients (8 atoms, 338 k-points): 3 s on 4 vCPUs (AMD EPYC)."]}}